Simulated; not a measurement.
{"formula": "KCuP2Se5", "space_group": "P2_1/c", "property": "band gap", "method": {"name": "HSE06, without phonons or spin–orbit coupling, but for the values that name the coupling", "program": "dft", "known_error": "In our tests on 80 compounds of Cu or Ag, HSE06 missed the measured gap by 0.35 eV on average, and was usually too narrow."}, "notes": ["HSE06's band edges were sought on its k-mesh, at points where the ground state's bands lie at or near their edges, and where its own levels pointed to a narrower gap. So a place that symmetry doesn't fix is usually taken from those bands, and is only rough.", "Coordinates of k are in the reciprocal axes of the conventional cell."], "structure": {"cell": {"a": 10.588, "b": 7.721, "c": 13.062, "beta": 120.96}, "sites": [["K", "4e", 0.1201, 0.1314, 0.2217], ["Cu", "4e", 0.3578, 0.6618, 0.1698], ["P", "4e", 0.305, 0.6542, 0.4205], ["P", "4e", 0.3262, 0.0657, 0.042], ["Se", "4e", 0.115, 0.1871, 0.963], ["Se", "4e", 0.1956, 0.5661, 0.2386], ["Se", "4e", 0.2056, 0.6298, 0.9597], ["Se", "4e", 0.4277, 0.5324, 0.7258], ["Se", "4e", 0.4613, 0.2414, 0.5049]], "relaxed_in": "r²SCAN+rVV10", "starting_structure": "a calculated one from the Materials Project"}, "values": {"band_gap_eV": 2.32, "gap_type": "indirect, but nearly direct", "valence_top_at": "zone-boundary point k = (0.5, 0, 0)", "conduction_bottom_at": "near k = (0.28, 0.12, 0.04)", "least_direct_gap_eV": 2.33, "least_direct_gap_at": "near k = (0.5, 0.1, 0)", "band_gap_with_spin_orbit_eV": 2.32}, "ground_state": {"method": "r²SCAN+rVV10", "program": "dft", "energy_above_hull_meV_per_atom": 0, "band_gap_eV": 1.5, "magnetic_order": "none"}, "notes_on_the_results": {"notes": ["At their nearest, the two edges' k-points lie 0.17 Å⁻¹ apart.", "Spin–orbit coupling doesn't change the gap in r²SCAN on this structure, and so is taken not to change HSE06's."]}, "run_times": {"this_property": ["HSE06 single point with band energies (36 atoms, 8 k-points, bands at 7 k-points): 95 s on 32 vCPUs (Intel Xeon).", "r²SCAN single point (36 atoms, 12 k-points): 26 s on 4 vCPUs (Intel Xeon).", "r²SCAN single point (36 atoms, 48 k-points): 52 s on 16 vCPUs (Intel Xeon).", "r²SCAN single point with band energies, 3 runs (36 atoms, 12 k-points): from 22 s (bands at 50 k-points) to 85 s (bands at 51 k-points) on 16 vCPUs, summing to 3.0 min.", "r²SCAN+SOC single point with band energies (36 atoms, 12 k-points, with a search for the band edges over many further k-points): 52 s on 16 vCPUs (AMD EPYC).", "Together these used 2.1 vCPU-hours.", "Of these, the runs added for a study of the band edges with spin–orbit coupling (methods run: r²SCAN, r²SCAN+SOC) used 78 vCPU-minutes.", "A calculation may also rest on runs that weren't added for it."]}}